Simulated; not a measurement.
{"series": "Lone atoms going under Rh(211)", "what_changes": "the guest", "about": "These values are gathered from the members' own records, and the series may have further members that aren't given here. A pair of members is compared in the methods that have both. The methods disagree on it if two put it in opposite orders, each by more than any stated margin, and it's otherwise too close to tell if one is within that margin. Signs are counted likewise. A percentage is null where the mean size is within the margin. Agreement between methods doesn't show that they're right.", "quantities": [{"quantity": "the shallow state's energy over that on the face, in eV", "methods_and_checks": ["Plane-wave PAW DFT in VASP 6.6.1, with its usual datasets at 450 eV. rev-vdW-DF2 made the structures, from the proposals of the learned potential PET-MAD. RPBE, BEEF-vdW and r²SCAN+rVV10 are single points on those, with all lengths scaled to each one's own lattice. The face is an ideal one, in a small cell with no other defect, and energies are electronic unless they say otherwise. The shallow zone is the first 2 to 3 Å under the face, and the deep one the next as many. The values are for one atom going under, while any others stay on the face. Our check against measurements, mostly quoted ones, had only lone atoms in pure metals, with no halogen and only two on a lattice site. It added the interstitials' zero-point energies. For the deepest H's energy against the enthalpy of solution in the bulk, in 14 cases (H), rev-vdW-DF2 was off by a mean 0.11 eV (24% of their mean size), and by 21% in the changes between them, which met our mark. The first figure is 42% in RPBE, 52% in BEEF-vdW and 23% in r²SCAN+rVV10. For the face's state against the deepest, beside the enthalpy of segregation, in 15 cases (C, S, Si and H), rev-vdW-DF2 was off by a mean 0.29 eV (23% of their mean size), and by 56% in the changes between them, which missed our mark. The first figure is 25% in RPBE, 25% in BEEF-vdW and 30% in r²SCAN+rVV10. Those on a lattice site were off by 0.70 eV (50%) and 0.75 eV (79%), against measurements that we had marked beforehand as weak. For the barriers against measured ones, most of which are of diffusion in the bulk and were set beside the inner hop's, in 15 cases (C, H, N and O), rev-vdW-DF2 was off by a mean 0.24 eV (18% of their mean size), and by 34% in the changes between them, which missed our mark. The first figure is 17% in RPBE, 19% in BEEF-vdW and 19% in r²SCAN+rVV10."], "members": [{"member": "H", "rev-vdW-DF2": 0.81, "RPBE": 0.74, "BEEF-vdW": 0.74, "r²SCAN+rVV10": 0.85}, {"member": "B", "rev-vdW-DF2": 0.54, "RPBE": 0.44, "BEEF-vdW": 0.38, "r²SCAN+rVV10": 0.62}, {"member": "C", "rev-vdW-DF2": 0.69, "RPBE": 0.68, "BEEF-vdW": 0.62, "r²SCAN+rVV10": 0.76}, {"member": "N", "rev-vdW-DF2": 1.36, "RPBE": 1.35, "BEEF-vdW": 1.24, "r²SCAN+rVV10": 1.36}, {"member": "O", "rev-vdW-DF2": 2.43, "RPBE": 2.48, "BEEF-vdW": 2.25, "r²SCAN+rVV10": 2.37}, {"member": "F", "note": "The shallow state has one of the film's atoms 1.5 Å off its site, so its energy includes that rearrangement. The deep state isn't the lowest that was found. A structure with one of the film's atoms moved by over 1.5 Å lies 0.48 eV lower, in rev-vdW-DF2 on the structures' mesh, and such structures weren't sought for themselves.", "rev-vdW-DF2": 4.22, "RPBE": 4.26, "BEEF-vdW": 4.01, "r²SCAN+rVV10": 4.26}, {"member": "S", "note": "The shallow state has one of the film's atoms 1.5 Å off its site, so its energy includes that rearrangement. The deep state isn't the lowest that was found. A structure with one of the film's atoms moved by over 1.5 Å lies 0.31 eV lower, in rev-vdW-DF2 on the structures' mesh, and such structures weren't sought for themselves. The top before the shallow state is mainly a motion of other atoms than the one that goes in, so its prefactors are rough.", "rev-vdW-DF2": 2.69, "RPBE": 2.44, "BEEF-vdW": 2.37, "r²SCAN+rVV10": 2.72}], "agreement": {"margin": 0.05, "all methods": {"on_each_member's_sign": {"agree": 7, "disagree": 0}, "on_each_pair's_order": {"agree": 20, "disagree": 0, "too_close_to_tell": 1}}, "RPBE against rev-vdW-DF2": {"on_each_member's_sign": {"agree": 7, "disagree": 0}, "on_each_pair's_order": {"agree": 20, "disagree": 0, "too_close_to_tell": 1}, "mean_difference": -0.05, "mean_absolute_difference_as_percent_of_the_mean_size": 4.2, "mean_absolute_difference_in_changes_between_members_as_percent_of_their_mean_size": 7.4}, "BEEF-vdW against rev-vdW-DF2": {"on_each_member's_sign": {"agree": 7, "disagree": 0}, "on_each_pair's_order": {"agree": 21, "disagree": 0}, "mean_difference": -0.161, "mean_absolute_difference_as_percent_of_the_mean_size": 8.9, "mean_absolute_difference_in_changes_between_members_as_percent_of_their_mean_size": 6.5}, "r²SCAN+rVV10 against rev-vdW-DF2": {"on_each_member's_sign": {"agree": 7, "disagree": 0}, "on_each_pair's_order": {"agree": 21, "disagree": 0}, "mean_difference": 0.0286, "mean_absolute_difference_as_percent_of_the_mean_size": 2.5, "mean_absolute_difference_in_changes_between_members_as_percent_of_their_mean_size": 3.4}}}, {"quantity": "the deep state's energy over that on the face, in eV", "methods_and_checks": ["Plane-wave PAW DFT in VASP 6.6.1, with its usual datasets at 450 eV. rev-vdW-DF2 made the structures, from the proposals of the learned potential PET-MAD. RPBE, BEEF-vdW and r²SCAN+rVV10 are single points on those, with all lengths scaled to each one's own lattice. The face is an ideal one, in a small cell with no other defect, and energies are electronic unless they say otherwise. The shallow zone is the first 2 to 3 Å under the face, and the deep one the next as many. The values are for one atom going under, while any others stay on the face. Our check against measurements, mostly quoted ones, had only lone atoms in pure metals, with no halogen and only two on a lattice site. It added the interstitials' zero-point energies. For the deepest H's energy against the enthalpy of solution in the bulk, in 14 cases (H), rev-vdW-DF2 was off by a mean 0.11 eV (24% of their mean size), and by 21% in the changes between them, which met our mark. The first figure is 42% in RPBE, 52% in BEEF-vdW and 23% in r²SCAN+rVV10. For the face's state against the deepest, beside the enthalpy of segregation, in 15 cases (C, S, Si and H), rev-vdW-DF2 was off by a mean 0.29 eV (23% of their mean size), and by 56% in the changes between them, which missed our mark. The first figure is 25% in RPBE, 25% in BEEF-vdW and 30% in r²SCAN+rVV10. Those on a lattice site were off by 0.70 eV (50%) and 0.75 eV (79%), against measurements that we had marked beforehand as weak. For the barriers against measured ones, most of which are of diffusion in the bulk and were set beside the inner hop's, in 15 cases (C, H, N and O), rev-vdW-DF2 was off by a mean 0.24 eV (18% of their mean size), and by 34% in the changes between them, which missed our mark. The first figure is 17% in RPBE, 19% in BEEF-vdW and 19% in r²SCAN+rVV10."], "members": [{"member": "H", "rev-vdW-DF2": 0.93, "RPBE": 0.85, "BEEF-vdW": 0.85, "r²SCAN+rVV10": 0.98}, {"member": "B", "rev-vdW-DF2": 0.93, "RPBE": 0.79, "BEEF-vdW": 0.72, "r²SCAN+rVV10": 1.04}, {"member": "C", "rev-vdW-DF2": 1.13, "RPBE": 1.07, "BEEF-vdW": 1.01, "r²SCAN+rVV10": 1.23}, {"member": "N", "rev-vdW-DF2": 2.36, "RPBE": 2.42, "BEEF-vdW": 2.29, "r²SCAN+rVV10": 2.5}, {"member": "O", "rev-vdW-DF2": 3.35, "RPBE": 3.4, "BEEF-vdW": 3.18, "r²SCAN+rVV10": 3.3}, {"member": "F", "note": "The shallow state has one of the film's atoms 1.5 Å off its site, so its energy includes that rearrangement. The deep state isn't the lowest that was found. A structure with one of the film's atoms moved by over 1.5 Å lies 0.48 eV lower, in rev-vdW-DF2 on the structures' mesh, and such structures weren't sought for themselves.", "rev-vdW-DF2": 5.58, "RPBE": 5.5, "BEEF-vdW": 5.28, "r²SCAN+rVV10": 5.54}, {"member": "Si", "note": "The deep state isn't the lowest that was found. A structure with one of the film's atoms moved by over 1.5 Å lies 2.77 eV lower, in rev-vdW-DF2 on the structures' mesh, and such structures weren't sought for themselves.", "rev-vdW-DF2": 4.01, "RPBE": 3.42, "BEEF-vdW": 3.36, "r²SCAN+rVV10": 4.08}, {"member": "P", "note": "The deep state has one of the film's atoms 1.5 Å off its site, so its energy includes that rearrangement. The deep state isn't the lowest that was found. A structure with one of the film's atoms moved by over 1.5 Å lies 0.45 eV lower, in rev-vdW-DF2 on the structures' mesh, and such structures weren't sought for themselves. The top before the deep state may be too high, as another route couldn't be settled in DFT. The search hadn't ended after 100 DFT calculations.", "rev-vdW-DF2": 3.37, "RPBE": 3.02, "BEEF-vdW": 3.0, "r²SCAN+rVV10": 3.44}, {"member": "S", "note": "The shallow state has one of the film's atoms 1.5 Å off its site, so its energy includes that rearrangement. The deep state isn't the lowest that was found. A structure with one of the film's atoms moved by over 1.5 Å lies 0.31 eV lower, in rev-vdW-DF2 on the structures' mesh, and such structures weren't sought for themselves. The top before the shallow state is mainly a motion of other atoms than the one that goes in, so its prefactors are rough.", "rev-vdW-DF2": 4.68, "RPBE": 4.22, "BEEF-vdW": 4.17, "r²SCAN+rVV10": 4.79}, {"member": "Cl", "note": "The deep state isn't the lowest that was found. A structure with one of the film's atoms moved by over 1.5 Å lies 2.25 eV lower, in rev-vdW-DF2 on the structures' mesh, and such structures weren't sought for themselves.", "rev-vdW-DF2": 7.69, "RPBE": 7.54, "BEEF-vdW": 7.43, "r²SCAN+rVV10": 7.99}], "agreement": {"margin": 0.05, "all methods": {"on_each_member's_sign": {"agree": 10, "disagree": 0}, "on_each_pair's_order": {"agree": 42, "disagree": 2, "too_close_to_tell": 1}}, "RPBE against rev-vdW-DF2": {"on_each_member's_sign": {"agree": 10, "disagree": 0}, "on_each_pair's_order": {"agree": 42, "disagree": 0, "too_close_to_tell": 3}, "mean_difference": -0.18, "mean_absolute_difference_as_percent_of_the_mean_size": 5.9, "mean_absolute_difference_in_changes_between_members_as_percent_of_their_mean_size": 9.6}, "BEEF-vdW against rev-vdW-DF2": {"on_each_member's_sign": {"agree": 10, "disagree": 0}, "on_each_pair's_order": {"agree": 43, "disagree": 0, "too_close_to_tell": 2}, "mean_difference": -0.274, "mean_absolute_difference_as_percent_of_the_mean_size": 8.1, "mean_absolute_difference_in_changes_between_members_as_percent_of_their_mean_size": 8.5}, "r²SCAN+rVV10 against rev-vdW-DF2": {"on_each_member's_sign": {"agree": 10, "disagree": 0}, "on_each_pair's_order": {"agree": 43, "disagree": 0, "too_close_to_tell": 2}, "mean_difference": 0.086, "mean_absolute_difference_as_percent_of_the_mean_size": 3.1, "mean_absolute_difference_in_changes_between_members_as_percent_of_their_mean_size": 4.2}}}, {"quantity": "the barrier from the face to the shallow state, in eV", "methods_and_checks": ["Plane-wave PAW DFT in VASP 6.6.1, with its usual datasets at 450 eV. rev-vdW-DF2 made the structures, from the proposals of the learned potential PET-MAD. RPBE, BEEF-vdW and r²SCAN+rVV10 are single points on those, with all lengths scaled to each one's own lattice. The face is an ideal one, in a small cell with no other defect, and energies are electronic unless they say otherwise. The shallow zone is the first 2 to 3 Å under the face, and the deep one the next as many. The values are for one atom going under, while any others stay on the face. Our check against measurements, mostly quoted ones, had only lone atoms in pure metals, with no halogen and only two on a lattice site. It added the interstitials' zero-point energies. For the deepest H's energy against the enthalpy of solution in the bulk, in 14 cases (H), rev-vdW-DF2 was off by a mean 0.11 eV (24% of their mean size), and by 21% in the changes between them, which met our mark. The first figure is 42% in RPBE, 52% in BEEF-vdW and 23% in r²SCAN+rVV10. For the face's state against the deepest, beside the enthalpy of segregation, in 15 cases (C, S, Si and H), rev-vdW-DF2 was off by a mean 0.29 eV (23% of their mean size), and by 56% in the changes between them, which missed our mark. The first figure is 25% in RPBE, 25% in BEEF-vdW and 30% in r²SCAN+rVV10. Those on a lattice site were off by 0.70 eV (50%) and 0.75 eV (79%), against measurements that we had marked beforehand as weak. For the barriers against measured ones, most of which are of diffusion in the bulk and were set beside the inner hop's, in 15 cases (C, H, N and O), rev-vdW-DF2 was off by a mean 0.24 eV (18% of their mean size), and by 34% in the changes between them, which missed our mark. The first figure is 17% in RPBE, 19% in BEEF-vdW and 19% in r²SCAN+rVV10."], "members": [{"member": "H", "rev-vdW-DF2": 0.89, "RPBE": 0.81, "BEEF-vdW": 0.81, "r²SCAN+rVV10": 0.92}, {"member": "B", "rev-vdW-DF2": 1.09, "RPBE": 1.01, "BEEF-vdW": 0.91, "r²SCAN+rVV10": 1.21}, {"member": "C", "rev-vdW-DF2": 1.54, "RPBE": 1.41, "BEEF-vdW": 1.38, "r²SCAN+rVV10": 1.55}, {"member": "N", "rev-vdW-DF2": 1.56, "RPBE": 1.56, "BEEF-vdW": 1.45, "r²SCAN+rVV10": 1.58}, {"member": "F", "note": "The shallow state has one of the film's atoms 1.5 Å off its site, so its energy includes that rearrangement. The deep state isn't the lowest that was found. A structure with one of the film's atoms moved by over 1.5 Å lies 0.48 eV lower, in rev-vdW-DF2 on the structures' mesh, and such structures weren't sought for themselves.", "rev-vdW-DF2": 4.23, "RPBE": 4.26, "BEEF-vdW": 4.01, "r²SCAN+rVV10": 4.27}, {"member": "S", "note": "The shallow state has one of the film's atoms 1.5 Å off its site, so its energy includes that rearrangement. The deep state isn't the lowest that was found. A structure with one of the film's atoms moved by over 1.5 Å lies 0.31 eV lower, in rev-vdW-DF2 on the structures' mesh, and such structures weren't sought for themselves. The top before the shallow state is mainly a motion of other atoms than the one that goes in, so its prefactors are rough.", "rev-vdW-DF2": 2.92, "RPBE": 2.65, "BEEF-vdW": 2.63, "r²SCAN+rVV10": 2.93}], "agreement": {"margin": 0.05, "all methods": {"on_each_member's_sign": {"agree": 6, "disagree": 0}, "on_each_pair's_order": {"agree": 14, "disagree": 0, "too_close_to_tell": 1}}, "RPBE against rev-vdW-DF2": {"on_each_member's_sign": {"agree": 6, "disagree": 0}, "on_each_pair's_order": {"agree": 14, "disagree": 0, "too_close_to_tell": 1}, "mean_difference": -0.0883, "mean_absolute_difference_as_percent_of_the_mean_size": 4.8, "mean_absolute_difference_in_changes_between_members_as_percent_of_their_mean_size": 8.5}, "BEEF-vdW against rev-vdW-DF2": {"on_each_member's_sign": {"agree": 6, "disagree": 0}, "on_each_pair's_order": {"agree": 14, "disagree": 0, "too_close_to_tell": 1}, "mean_difference": -0.173, "mean_absolute_difference_as_percent_of_the_mean_size": 8.5, "mean_absolute_difference_in_changes_between_members_as_percent_of_their_mean_size": 6.3}, "r²SCAN+rVV10 against rev-vdW-DF2": {"on_each_member's_sign": {"agree": 6, "disagree": 0}, "on_each_pair's_order": {"agree": 14, "disagree": 0, "too_close_to_tell": 1}, "mean_difference": 0.0383, "mean_absolute_difference_as_percent_of_the_mean_size": 1.9, "mean_absolute_difference_in_changes_between_members_as_percent_of_their_mean_size": 2.9}}}, {"quantity": "the barrier from the shallow state to the deep state, in eV", "methods_and_checks": ["Plane-wave PAW DFT in VASP 6.6.1, with its usual datasets at 450 eV. rev-vdW-DF2 made the structures, from the proposals of the learned potential PET-MAD. RPBE, BEEF-vdW and r²SCAN+rVV10 are single points on those, with all lengths scaled to each one's own lattice. The face is an ideal one, in a small cell with no other defect, and energies are electronic unless they say otherwise. The shallow zone is the first 2 to 3 Å under the face, and the deep one the next as many. The values are for one atom going under, while any others stay on the face. Our check against measurements, mostly quoted ones, had only lone atoms in pure metals, with no halogen and only two on a lattice site. It added the interstitials' zero-point energies. For the deepest H's energy against the enthalpy of solution in the bulk, in 14 cases (H), rev-vdW-DF2 was off by a mean 0.11 eV (24% of their mean size), and by 21% in the changes between them, which met our mark. The first figure is 42% in RPBE, 52% in BEEF-vdW and 23% in r²SCAN+rVV10. For the face's state against the deepest, beside the enthalpy of segregation, in 15 cases (C, S, Si and H), rev-vdW-DF2 was off by a mean 0.29 eV (23% of their mean size), and by 56% in the changes between them, which missed our mark. The first figure is 25% in RPBE, 25% in BEEF-vdW and 30% in r²SCAN+rVV10. Those on a lattice site were off by 0.70 eV (50%) and 0.75 eV (79%), against measurements that we had marked beforehand as weak. For the barriers against measured ones, most of which are of diffusion in the bulk and were set beside the inner hop's, in 15 cases (C, H, N and O), rev-vdW-DF2 was off by a mean 0.24 eV (18% of their mean size), and by 34% in the changes between them, which missed our mark. The first figure is 17% in RPBE, 19% in BEEF-vdW and 19% in r²SCAN+rVV10."], "members": [{"member": "H", "rev-vdW-DF2": 0.54, "RPBE": 0.51, "BEEF-vdW": 0.5, "r²SCAN+rVV10": 0.56}, {"member": "B", "rev-vdW-DF2": 2.27, "RPBE": 2.14, "BEEF-vdW": 2.11, "r²SCAN+rVV10": 2.37}, {"member": "C", "rev-vdW-DF2": 2.06, "RPBE": 1.88, "BEEF-vdW": 1.85, "r²SCAN+rVV10": 2.09}], "agreement": {"margin": 0.05, "all methods": {"on_each_member's_sign": {"agree": 3, "disagree": 0}, "on_each_pair's_order": {"agree": 3, "disagree": 0}}, "RPBE against rev-vdW-DF2": {"on_each_member's_sign": {"agree": 3, "disagree": 0}, "on_each_pair's_order": {"agree": 3, "disagree": 0}, "mean_difference": -0.113, "mean_absolute_difference_as_percent_of_the_mean_size": 7.0, "mean_absolute_difference_in_changes_between_members_as_percent_of_their_mean_size": 8.7}, "BEEF-vdW against rev-vdW-DF2": {"on_each_member's_sign": {"agree": 3, "disagree": 0}, "on_each_pair's_order": {"agree": 3, "disagree": 0}, "mean_difference": -0.137, "mean_absolute_difference_as_percent_of_the_mean_size": 8.4, "mean_absolute_difference_in_changes_between_members_as_percent_of_their_mean_size": 9.8}, "r²SCAN+rVV10 against rev-vdW-DF2": {"on_each_member's_sign": {"agree": 3, "disagree": 0}, "on_each_pair's_order": {"agree": 3, "disagree": 0}, "mean_difference": 0.05, "mean_absolute_difference_as_percent_of_the_mean_size": 3.1, "mean_absolute_difference_in_changes_between_members_as_percent_of_their_mean_size": 4.6}}}]}